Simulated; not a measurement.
{"formula": "CaPtSi3", "space_group": "I4mm", "property": "optical response and colour of a metal", "method": {"name": "r²SCAN", "program": "dft", "known_error": "In our tests on 21 metals, its reflectance near 633 nm missed the measured one by 4 percentage points in the median, but by 19 to 28 in copper, TiN and AuAl₂, and in an earlier test by 38 in VN."}, "notes": ["The spectrum is that of independent particles, without local fields or spin–orbit coupling. The free electrons' damping isn't calculated, but taken as 0.1 eV. The transitions between bands are smeared by 0.1 eV, and their lifetimes, which would smooth peaks and dips, are left out.", "A reflectance is a flat surface's at normal incidence, and the colour is that of its mirror reflection in daylight. They and ε are means over polarisations. The film is free-standing and has that mean ε, and the sunlight is AM1.5G. The sphere is far smaller than the wavelength, and a value for a range is a mean over photon energy. The dip is the lowest clear local minimum from 390 to 750 nm, and its place is only rough.", "The lowest plasmon is taken as the first energy at which ε₁ rises through zero with an ε₂ under 2, or under 5 if that zero is sharp. The strongest peak of energy loss can lie far higher. Over 8 eV ε₁ often grazes zero, so the plasmon can be many eV wide, and another zero could have counted. Its energy hasn't been tested against measurement."], "structure": {"cell": {"a": 4.23, "c": 9.825}, "sites": [["Ca", "2a", 0, 0, 0], ["Pt", "2a", 0, 0, 0.3581], ["Si", "2a", 0, 0, 0.6002], ["Si", "4b", 0, 0.5, 0.2408]], "relaxed_in": "r²SCAN", "starting_structure": "a calculated one from the Materials Project"}, "values": {"unscreened_plasma_energy_of_free_electrons_eV": 4.82, "least_unscreened_plasma_energy_over_polarisations_eV": 4.28, "polarisation_of_plasmon_and_onset": "across c", "lowest_plasmon_eV": 16.84, "interband_onset_eV": null, "reflectance_percent": {"450 nm": 50, "550 nm": 46, "633 nm": 53, "650 nm": 54}, "permittivity_at_633_nm": {"ε1": -2.6, "ε2": 14}, "dip_in_reflectance": {"wavelength_nm": 520, "reflectance_percent": 44}, "interband_ε2": {"0.5 eV": 39, "0.75 eV": 50, "1 eV": 40, "1.25 eV": 36, "1.5 eV": 23, "2 eV": 13, "3 eV": 16, "5 eV": 8.3}, "plasmonic_quality_−ε1/ε2_at_633_nm": 0.19, "colour_CIELAB": {"L*": 74, "a*": 7, "b*": -2, "C*": 8}, "sunlight_absorbed_by_an_opaque_piece_percent": 42, "daylight_through_a_10_nm_film_percent": 34, "width_of_hyperbolic_range_eV": 0.0, "absorption_of_a_small_sphere_in_water_um2_per_um3": {"400 to 700 nm": 14, "700 to 1350 nm": 5.2}, "mean_interband_ε2_from_800_to_2500_nm": 39}, "ground_state": {"method": "r²SCAN", "program": "dft", "energy_above_hull_meV_per_atom": 12, "magnetic_order": "none"}, "notes_on_the_results": {"notes": ["The free electrons' plasma energy is 4.82 eV (5.1 across c and 4.3 along c). The plasmon is given for light polarised across c, where the crystal conducts best. That polarisation's ε₁ first rises through zero at 2.34 eV, but with an ε₂ of 13 that is too damped to count as a plasmon. The lowest zero that is sharp, or has little loss, is the plasmon at 16.84 eV.", "Up to 8 eV, the mean ε₂ of the transitions between bands has local peaks of 51 at 0.8 eV and 17 at 2.8 eV. For light polarised across c, the ε₂ of the transitions between bands is already over 1 at 0.3 eV, the lowest energy that is looked at, so no onset is given. A clear window, in which it stays under 1 just above the plasmon, is looked for only where the plasmon lies under 5 eV.", "At 633 nm, by axis, ε is −7.6 + 15i across c and 7.3 + 11i along c. Depending on the polarisation, it reflects 61% across c and 37% along c, a contrast of 24 points.", "Between 0.5 and 5 eV, a small sphere of it in water absorbs with its most prominent peak at 2.24 eV, where its cross-section for each volume is 16 μm² per μm³ and ε is −2.5 + 12i for the polarisation that absorbs most. By 5 eV that cross-section has risen further, to 68. The sphere's plasmon needs ε₁ near −3.5 and a small ε₂.", "From 1.20 eV to 2.33 eV, ε₁ is negative for one polarisation and positive for another, and that is the widest of several such stretches. But to count as hyperbolic it has to be larger in size than ε₂ in both, and no such range is 0.05 eV wide. Within that stretch it comes nearest at 1.88 eV, where ε is −9.2 + 16i across c and 6.5 + 11i along c."]}, "run_times": {"this_property": ["r²SCAN single point with independent-particle optics (5 atoms, 800 k-points, 37 empty bands): 7.7 min on 4 vCPUs (AMD EPYC)."]}}